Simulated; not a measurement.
{"film": "amorphous In–Ga oxide (In:Ga = 3:1)", "defect": "one added H", "series": "Added H atoms in amorphous In–Ga oxide (In:Ga = 3:1), from site to site", "method": "Plane-wave PAW DFT in our DFT code, at the one k-point (¼, ¼, ¼) and at the film's own fixed lattice. r²SCAN found the structures, with the middle of a smooth cutoff at 330 eV in the searches and then at 540 eV. HSE06, DD-PBE0 and HISS are single points at those structures, at 510 eV. DD-PBE0 has 1/ε∞ = 0.255 of exact exchange, by the film's calculated ε∞, and HISS is a double range-separated hybrid. An even number of electrons was relaxed without spin, and then tested for a lower magnetic state in r²SCAN, but in the hybrids only at saddles with a narrow gap. \"HSE06, relaxed\" is no single point, but has each structure converged again in HSE06. At each charge DFT relaxed starting structures about the site, and for a full shell that stayed there a learned potential proposed more. The lowest form at the site was taken, which needn't be the lowest in the cell. Where hops were searched, it then settled, step by step, into any lower minimum that it reaches with its electrons kept, either over less than 0.2 eV or, if that minimum is no hop away, by a way no higher than its lowest hop. Values are for the settled form unless they say otherwise. H was searched throughout one sphere, of radius 3.5 Å about an O, so its forms lie at different places. At +1 it's a hydroxyl. At −1 it was searched as H⁻ on metal, and separately as a hydroxyl beside two electrons that metals trap within 4.2 Å of the H, and a level takes the lower of those in each method unless it says otherwise. That second search mostly began by drawing two metals together as the O between them made way. It had no learned potential, hops or settling, so how fast its form arises is unknown, and charge 0 wasn't started from it. A hop moves an O or H by over 1.5 Å to another site, or changes what an H is bonded to. It keeps any trapped electrons at every minimum and saddle on its way, and in r²SCAN has a barrier back of at least 0.15 eV. Its barrier is r²SCAN's highest saddle over the start, with no zero-point energy or correction for images. Where it has several, those within 0.1 eV of that one were tested too, and some lower ones, as where its prefactor is large. Its rate adds the waiting time over any of them that lengthens the wait by a quarter or more in some method. An untested one may still be the slowest. A rate is along that one way, and counts no time in any minimum but the start. A hop's end may fall further. A single hop may be undone, so these aren't the activation energies of diffusion. Climbing-image nudged elastic bands (NEBs) ran towards the likeliest neighbouring minima. A saddle was sought at each hump, and any that converged was relaxed down both sides, until saddles, or NEBs with no hump, joined the two ends, or a few rounds had run. The lowest hops found are given, with each sort of end in turn. Rates are from harmonic transition-state theory with quantum modes and no thermal expansion, times Skodje and Truhlar's tunnelling factor for a parabolic barrier. A prefactor is one saddle's rate divided by exp(−barrier/kT), so it includes the zero-point energy, which the barrier leaves out. Every method's rate has r²SCAN's prefactor, in which any other mode within 15 cm⁻¹ of zero counts as 15. The modes are the whole cell's, at the lower cutoff. Structures and charges are r²SCAN's. In, Ga and Zn count as bonded to O within 2.65, 2.35 and 2.5 Å, and to H within 2.45, 2.2 and 2.25. A bond to O is broken or made if it passes that by 0.15 Å on both sides. Coordinates are in Å from the O, the vacant site, the H or the middle of two H.", "film's_making": "The film is modelled by 8 cubic, periodic and stoichiometric cells of 180 atoms, with no surface and no hydrogen of their own. A learned potential cooled each from a melt, at 10 K/ps from 1,900 to 700 K, at no pressure. r²SCAN relaxed the cells to zero pressure, though a cube keeps a shear stress of about 1 GPa, and aged them: it put a vacancy (neutral, and +2) or a proton at each O, or a hydride beside each metal atom, relaxed, undid that and relaxed again, and kept any form that was over 0.04 eV lower with no O–O or metal–metal bond. A wider search can still find lower ones. A sputtered or ALD film isn't made so, and its structure may differ.", "known_errors": "At 34 sites r²SCAN's search was repeated with twice the effort and another seed. Of their 50 lowest barriers, 37 stayed within 0.05 eV. The rest moved by a median of 24%, and three several-fold, mostly as the defect began in another form. At the full cutoff and with opposite finite differences, 12 hops' r²SCAN prefactors moved by 0.08 of a decade (root mean square; 20%), but the harmonic approximation itself wasn't tested. Converged again in cells eight times as large, in r²SCAN at the lower cutoff, 61 barriers moved by 0.10 eV (root mean square; 12% of their mean), and most where the defect rearranges the film widely. Nine more had saddles whose filled level lay over r²SCAN's conduction edge or within 0.3 eV of it, and at least four of those ionised. Even with their electrons kept at the defect, the nine fell by 25% on average (17% in HSE06 at those structures), and two by over 75%. At the same structures, 31 r²SCAN barriers differed in VASP by 0.05 eV (root mean square; 6%). Against the RPA at the same structures, 36 barriers of defects with H were on average 12% lower in r²SCAN, and 7 to 8% in HSE06 and DD-PBE0, while HISS's scattered by 12%. For 24 of bare vacancies, the root mean square difference was 5% in HSE06 and DD-PBE0, 10% in r²SCAN and 14% in HISS. ", "lab_check": "We found no measurement of single hops in a film, or of H⁻'s, so only H⁺'s long-range diffusion was tested. For H⁺ in crystalline In₂O₃, HSE06's diffusivity at 450 °C was 6 times the measured one, within our bar of 30 times, but its activation energy was 44% (0.21 eV) too high, which misses our bar of 25%. In amorphous InGaZnO₄, HSE06's diffusivity (a geometric mean of eight cells) was off from four measured ones by a factor of 12 (from the logarithms' root mean square), within the bar of 30, being about 12 times too low at 100 °C and 19 times too high at 400. Its activation energy was 54% (0.44 eV) over the slope through those four, which misses the bar of 25%, and the other methods' were 46 to 68% over. The search was widened after the first comparison, in which HSE06 had a factor of 14 and 61%. The four are from one study, by way of a later paper's figure, of films rich in H whose ratio we took to be 1:1:1, and don't lie on one line: deuterium's slope up to 200 °C is 0.89 eV, and H's from 300 °C is 1.29. In crystalline ZnO, where we set no bar as measured slopes disagree, HSE06's diffusivity at 300 °C was about 85 times two measured ones, which traps may lower. Models of films' anneals and transistors' drift that were built on like calculations have missed their tests against measurements.", "cell": {"atoms": "In54 Ga18 O108", "side_Å": 13.25, "film's_density_g/cm³": 6.51}, "site": "cell 8, site 91, an O that was chosen at random, apart from its cell's others", "charges": [{"charge": "+1", "start": {"hydrogen_is": "a hydroxyl", "hydrogen": [{"nearest_O_Å": 1.0, "next_O_Å": 1.73, "between_those_O_Å": 2.73, "nearest_O's_metals": "Ga at 2.05 Å (5 O), In at 2.20 Å (6 O), In at 2.47 Å (5 O)", "Bader_charge_e": 0.61}]}, "search": "13 relaxations at neighbouring places, 27 NEBs and 34 saddles", "hops": [{"hop": "the proton moves to another O", "saddles_on_the_way": 2, "H_moves_Å": [2.19], "film's_change": {"furthest_move": "In by 1.26 Å", "move_over_0.5_Å": "1 In and 1 O", "bonds_broken": "2 In–O and 1 Ga–O", "bonds_made": "3 In–O"}, "saddle": {"its_unstable_mode_moves_most": "H", "hydrogen": [{"nearest_O_Å": 1.21, "next_O_Å": 1.27, "between_those_O_Å": 2.48, "nearest_O's_metals": "Ga at 1.88 Å (4 O), In at 2.10 Å (4 O)", "Bader_charge_e": 0.63}], "atoms_within_3.5_Å_of_the_moving_H_xyz": "H 0.00 0.00 0.00; O 0.78 0.72 -0.59; O -0.84 -0.81 0.50; In 1.08 -0.32 -2.39; O -0.93 1.84 1.73; Ga 2.37 1.37 0.14; In 0.18 -2.13 1.84; Ga -2.38 -1.50 -0.32; In -2.06 1.99 -0.02; O -2.77 0.24 -1.01; O 1.96 -0.98 2.21; O 0.36 -2.23 -2.21; O 3.38 -0.11 -0.31", "imaginary_wavenumber_cm⁻¹": 983}, "end": {"hydrogen_is": "a hydroxyl", "hydrogen": [{"nearest_O_Å": 0.982, "next_O_Å": 2.13, "between_those_O_Å": 3.06, "nearest_O's_metals": "Ga at 1.89 Å (4 O), In at 2.15 Å (4 O)", "Bader_charge_e": 0.62}]}, "end_over_the_start_eV": {"r²SCAN": 0.14, "HSE06": 0.22, "DD-PBE0": 0.22, "HISS": 0.27}, "barrier_eV": {"r²SCAN": 0.4, "HSE06": 0.5, "DD-PBE0": 0.51, "HISS": 0.63, "HSE06, relaxed": 0.48}, "barrier's_range_across_methods": {"eV": 0.23, "percent_of_their_mean": 46}, "zero-point_change_eV": -0.17, "other_saddles_that_slow_it": [{"over_r²SCAN's_highest_eV": {"r²SCAN": -0.11, "HSE06": -0.14, "DD-PBE0": -0.14, "HISS": -0.19}, "imaginary_wavenumber_cm⁻¹": 66, "zero-point_change_eV": -0.04, "prefactor_THz": {"100 °C": 19.0, "250 °C": 19.0, "400 °C": 19.0}}], "rates": {"100 °C": {"prefactor_THz": 7300.0, "log10_of_the_rate_per_second": {"r²SCAN": 9.4, "HSE06": 8.2, "DD-PBE0": 8.2, "HISS": 7.0, "HSE06, relaxed": 8.6}, "range_in_decades": 2.4, "H's_rate_over_D's": 1.3}, "250 °C": {"prefactor_THz": 1800.0, "log10_of_the_rate_per_second": {"r²SCAN": 10.4, "HSE06": 9.6, "DD-PBE0": 9.6, "HISS": 8.8, "HSE06, relaxed": 9.9}, "range_in_decades": 1.7, "H's_rate_over_D's": 1.2}, "400 °C": {"prefactor_THz": 930.0, "log10_of_the_rate_per_second": {"r²SCAN": 11.1, "HSE06": 10.4, "DD-PBE0": 10.4, "HISS": 9.8, "HSE06, relaxed": 10.6}, "range_in_decades": 1.3, "H's_rate_over_D's": 1.1}}, "notes": ["At the end, relaxing in HSE06 led to another structure, with a move of 0.7 Å, so that has no value.", "Its rates, and H's over D's (in r²SCAN), count the other saddle given too, while the barrier and the prefactor beside them are those of r²SCAN's highest alone. A height over it is from single points at both saddles, as the search left them, with spin tested only at a narrow gap. Relaxed HSE06 takes HSE06's."]}, {"hop": "the proton moves to another O", "saddles_on_the_way": 2, "at_the_highest": "H turns on its O", "H_moves_Å": [3.21], "film's_change": {"furthest_move": "O by 0.66 Å", "move_over_0.5_Å": "2 O", "bonds_broken": "1 Ga–O", "bonds_made": "1 In–O"}, "saddle": {"its_unstable_mode_moves_most": "H", "hydrogen": [{"nearest_O_Å": 0.962, "next_O_Å": 2.48, "between_those_O_Å": 3.23, "nearest_O's_metals": "In at 2.18 Å (5 O), In at 2.20 Å (6 O)", "Bader_charge_e": 0.53}], "atoms_within_3.5_Å_of_the_moving_H_xyz": "H 0.00 0.00 0.00; O -0.52 0.45 -0.67; O 2.33 -0.83 0.15; In 0.88 -2.28 0.69; In 0.49 2.37 -0.87; In -1.98 -0.99 -1.46; O -1.00 -2.58 -0.25; O 0.96 -1.31 2.57; Ga 2.82 -0.24 -1.62; O 2.24 1.67 -1.68; O 0.10 3.20 0.97; O -3.28 -0.83 0.18; O -2.08 1.32 2.36", "imaginary_wavenumber_cm⁻¹": 373}, "end": {"hydrogen_is": "a hydroxyl", "hydrogen": [{"nearest_O_Å": 0.976, "next_O_Å": 2.29, "between_those_O_Å": 3.26, "nearest_O's_metals": "In at 2.20 Å (4 O), In at 2.30 Å (6 O), In at 2.54 Å (6 O)", "Bader_charge_e": 0.58}]}, "end_over_the_start_eV": {"r²SCAN": 0.23, "HSE06": 0.27, "DD-PBE0": 0.27, "HISS": 0.28, "HSE06, relaxed": 0.26}, "barrier_eV": {"r²SCAN": 0.55, "HSE06": 0.48, "DD-PBE0": 0.48, "HISS": 0.36, "HSE06, relaxed": 0.45}, "barrier's_range_across_methods": {"eV": 0.19, "percent_of_their_mean": 41}, "zero-point_change_eV": 0.01, "rates": {"100 °C": {"prefactor_THz": 22.0, "log10_of_the_rate_per_second": {"r²SCAN": 5.9, "HSE06": 6.9, "DD-PBE0": 6.9, "HISS": 8.4, "HSE06, relaxed": 7.3}, "range_in_decades": 2.5, "H's_rate_over_D's": 1.4}, "250 °C": {"prefactor_THz": 28.0, "log10_of_the_rate_per_second": {"r²SCAN": 8.1, "HSE06": 8.8, "DD-PBE0": 8.9, "HISS": 9.9, "HSE06, relaxed": 9.1}, "range_in_decades": 1.8, "H's_rate_over_D's": 1.3}, "400 °C": {"prefactor_THz": 33.0, "log10_of_the_rate_per_second": {"r²SCAN": 9.4, "HSE06": 9.9, "DD-PBE0": 9.9, "HISS": 10.8, "HSE06, relaxed": 10.2}, "range_in_decades": 1.4, "H's_rate_over_D's": 1.3}}}, {"hop": "the proton moves to another O", "saddles_on_the_way": 3, "H_moves_Å": [3.68], "film's_change": {"furthest_move": "O by 0.73 Å", "move_over_0.5_Å": "1 O", "bonds_made": "1 In–O"}, "saddle": {"its_unstable_mode_moves_most": "H", "hydrogen": [{"nearest_O_Å": 1.21, "next_O_Å": 1.26, "between_those_O_Å": 2.37, "nearest_O's_metals": "Ga at 1.83 Å (4 O), In at 2.16 Å (5 O)", "Bader_charge_e": 0.6}], "atoms_within_3.5_Å_of_the_moving_H_xyz": "H 0.00 0.00 0.00; O 0.02 1.21 0.06; O -0.43 -1.03 -0.57; In -0.59 0.69 -1.95; In -2.17 -0.88 0.82; O -0.56 -1.77 1.89; In 0.66 -2.73 0.30; Ga 0.36 2.51 1.29; O 1.46 0.45 -2.48; O 2.45 -1.59 0.67; O -3.10 0.83 0.05; In -0.18 -0.26 3.31; O 0.96 1.59 2.83; Ga 2.96 0.84 -1.50; O -2.14 -0.55 -2.68", "imaginary_wavenumber_cm⁻¹": 1148}, "end": {"hydrogen_is": "a hydroxyl", "hydrogen": [{"nearest_O_Å": 0.971, "next_O_Å": 2.42, "between_those_O_Å": 3.1, "nearest_O's_metals": "Ga at 1.90 Å (4 O), In at 2.23 Å (5 O)", "Bader_charge_e": 0.58}]}, "end_over_the_start_eV": {"r²SCAN": 0.08, "HSE06": 0.12, "DD-PBE0": 0.12, "HISS": 0.14}, "barrier_eV": {"r²SCAN": 0.96, "HSE06": 1.0, "DD-PBE0": 1.01, "HISS": 1.07, "HSE06, relaxed": 1.0}, "barrier's_range_across_methods": {"eV": 0.11, "percent_of_their_mean": 11}, "zero-point_change_eV": -0.12, "rates": {"100 °C": {"prefactor_THz": 720.0, "log10_of_the_rate_per_second": {"r²SCAN": 1.9, "HSE06": 1.3, "DD-PBE0": 1.2, "HISS": 0.3, "HSE06, relaxed": 1.3}, "range_in_decades": 1.5, "H's_rate_over_D's": 5.3}, "250 °C": {"prefactor_THz": 180.0, "log10_of_the_rate_per_second": {"r²SCAN": 5.0, "HSE06": 4.6, "DD-PBE0": 4.5, "HISS": 3.9, "HSE06, relaxed": 4.6}, "range_in_decades": 1.1, "H's_rate_over_D's": 3.1}, "400 °C": {"prefactor_THz": 97.0, "log10_of_the_rate_per_second": {"r²SCAN": 6.8, "HSE06": 6.5, "DD-PBE0": 6.4, "HISS": 5.9, "HSE06, relaxed": 6.5}, "range_in_decades": 0.9, "H's_rate_over_D's": 2.4}}, "notes": ["At the end, relaxing in HSE06 led to another structure, with a move of 0.7 Å, so that has no value."]}]}, {"charge": "−1", "start": {"hydrogen_is": "H on metal", "hydrogen": [{"nearest_O_Å": 2.439, "its_metals": "In at 1.92 Å (5 O), In at 1.94 Å (5 O), In at 2.43 Å (6 O)", "Bader_charge_e": -0.49}]}, "search": "43 relaxations at neighbouring places, 17 NEBs and 19 saddles", "ionising": "It can give electrons to the conduction band, as it becomes a hydroxyl. In r²SCAN the lowest such way found has its top 0.80 eV over the start. That is only an upper bound, and has no rate, since the band lies well over its true edge at this k-point.", "hops": [{"hop": "H moves among the metals", "saddles_on_the_way": 1, "H_moves_Å": [2.61], "film's_change": {"furthest_move": "O by 1.66 Å", "move_over_0.5_Å": "3 O", "bonds_broken": "2 In–O and 1 Ga–O", "bonds_made": "3 In–O"}, "saddle": {"its_unstable_mode_moves_most": "H", "hydrogen": [{"nearest_O_Å": 2.415, "its_metals": "In at 1.85 Å (5 O), In at 2.03 Å (5 O)", "Bader_charge_e": -0.45}], "atoms_within_3.5_Å_of_the_moving_H_xyz": "H 0.00 0.00 0.00; In 1.18 1.10 0.89; In -1.44 1.09 -0.93; O -2.34 -0.57 0.05; O 2.35 -0.33 -0.75; O -0.06 2.56 0.00; O 0.74 -1.74 1.79; In -1.36 -1.75 1.45; In 1.11 -1.34 -2.20; O -0.80 -0.88 -2.89; O 1.27 -2.90 -0.89; O -0.18 1.99 2.61; O -0.68 2.10 -2.58; In -2.45 -1.72 -1.73; O 2.75 2.11 -0.09", "imaginary_wavenumber_cm⁻¹": 142}, "end": {"hydrogen_is": "H on metal", "hydrogen": [{"nearest_O_Å": 2.431, "its_metals": "In at 1.82 Å (5 O), In at 1.99 Å (5 O)", "Bader_charge_e": -0.45}]}, "end_over_the_start_eV": {"r²SCAN": -0.18, "HSE06": -0.16, "DD-PBE0": -0.16, "HISS": -0.16, "HSE06, relaxed": -0.15}, "barrier_eV": {"r²SCAN": 0.8, "HSE06": 0.78, "DD-PBE0": 0.78, "HISS": 0.8, "HSE06, relaxed": 0.77}, "barrier's_range_across_methods": {"eV": 0.03, "percent_of_their_mean": 4}, "zero-point_change_eV": -0.02, "rates": {"100 °C": {"prefactor_THz": 59.0, "log10_of_the_rate_per_second": {"r²SCAN": 3.0, "HSE06": 3.3, "DD-PBE0": 3.3, "HISS": 2.9, "HSE06, relaxed": 3.4}, "range_in_decades": 0.5, "H's_rate_over_D's": 1.1}, "250 °C": {"prefactor_THz": 59.0, "log10_of_the_rate_per_second": {"r²SCAN": 6.1, "HSE06": 6.3, "DD-PBE0": 6.3, "HISS": 6.0, "HSE06, relaxed": 6.4}, "range_in_decades": 0.3, "H's_rate_over_D's": 1.0}, "400 °C": {"prefactor_THz": 59.0, "log10_of_the_rate_per_second": {"r²SCAN": 7.8, "HSE06": 7.9, "DD-PBE0": 7.9, "HISS": 7.8, "HSE06, relaxed": 8.0}, "range_in_decades": 0.3, "H's_rate_over_D's": 1.0}}}, {"hop": "H moves among the metals", "saddles_on_the_way": 1, "H_moves_Å": [3.8], "film's_change": {"furthest_move": "O by 1.56 Å", "move_over_0.5_Å": "2 O", "bonds_broken": "1 In–O", "bonds_made": "2 In–O"}, "saddle": {"its_unstable_mode_moves_most": "H", "hydrogen": [{"nearest_O_Å": 1.776, "its_metals": "In at 1.70 Å (5 O), In at 1.75 Å (5 O)", "Bader_charge_e": -0.33}], "atoms_within_3.5_Å_of_the_moving_H_xyz": "H 0.00 0.00 0.00; In -0.38 0.87 1.40; In -0.22 0.67 -1.61; O 0.44 -1.51 -0.83; O 0.43 -1.04 1.97; O 0.29 2.35 -0.31; In -0.99 -2.21 0.70; O -2.28 -0.53 1.05; In 2.19 -1.68 0.37; O -2.12 0.06 -2.13; O 1.21 1.89 2.34; O 1.19 0.63 -3.07; O 3.33 -0.27 -0.90", "imaginary_wavenumber_cm⁻¹": 465}, "end": {"hydrogen_is": "H on metal", "hydrogen": [{"nearest_O_Å": 2.462, "its_metals": "In at 1.94 Å (5 O), In at 2.04 Å (5 O), In at 2.12 Å (5 O)", "Bader_charge_e": -0.48}]}, "end_over_the_start_eV": {"r²SCAN": -0.2, "HSE06": -0.15, "DD-PBE0": -0.16, "HISS": -0.1, "HSE06, relaxed": -0.15}, "barrier_eV": {"r²SCAN": 1.36, "HSE06": 1.4, "DD-PBE0": 1.41, "HISS": 1.54, "HSE06, relaxed": 1.39}, "barrier's_range_across_methods": {"eV": 0.18, "percent_of_their_mean": 13}, "zero-point_change_eV": -0.01, "rates": {"100 °C": {"prefactor_THz": 70.0, "log10_of_the_rate_per_second": {"HSE06": -5.0, "DD-PBE0": -5.1, "HISS": -6.9, "HSE06, relaxed": -4.9}, "range_in_decades": 2.0, "H's_rate_over_D's": 1.0}, "250 °C": {"prefactor_THz": 88.0, "log10_of_the_rate_per_second": {"HSE06": 0.5, "DD-PBE0": 0.4, "HISS": -0.8, "HSE06, relaxed": 0.6}, "range_in_decades": 1.4, "H's_rate_over_D's": 1.1}, "400 °C": {"prefactor_THz": 100.0, "log10_of_the_rate_per_second": {"HSE06": 3.5, "DD-PBE0": 3.5, "HISS": 2.5, "HSE06, relaxed": 3.6}, "range_in_decades": 1.1, "H's_rate_over_D's": 1.1}}, "notes": ["At the saddle, in r²SCAN, the highest filled level lies over the conduction edge or within 0.3 eV of it, so in a larger cell the band may take its electrons."]}], "notes": ["It also shifts to and from a neighbouring place, over less than 0.2 eV and with too low a barrier back to count as a hop."]}], "note_on_the_runs": "A run of rough relaxations has up to four, with the time of all and the steps of the longest.", "run_times": ["rough r²SCAN relaxations of a search, in our DFT code, 10 runs (181 atoms): 56 to 597 s each on 8 vCPUs (AMD EPYC, Intel Xeon).", "rough r²SCAN bands, with their saddles and descents, in our DFT code, 44 runs (181 atoms): 130 to 3,770 s each on 8 vCPUs (AMD EPYC, Intel Xeon).", "r²SCAN saddle search and single point, in our DFT code, 6 runs (181 atoms): 237 to 755 s each on 8 vCPUs (AMD EPYC, Intel Xeon).", "single points in HSE06, DD-PBE0, HISS, with the search for lower states, in our DFT code, 4 runs (181 atoms): 836 to 1,569 s each on 16 vCPUs (AMD EPYC, Intel Xeon).", "HSE06 saddle search and single point, in our DFT code, 3 runs (181 atoms): 803 to 1,063 s each on 16 vCPUs (AMD EPYC).", "r²SCAN relaxation and single point, in our DFT code, 5 runs (181 atoms): 182 to 704 s each on 8 vCPUs (AMD EPYC, Intel Xeon).", "single points in HSE06, DD-PBE0, HISS, with the search for lower states, in our DFT code, 6 runs (181 atoms): 42 to 112 s each on one H100.", "HSE06 relaxation and single point, in our DFT code, 4 runs (181 atoms): 24 to 36 s each on one H100.", "the whole cell's rough r²SCAN force constants, by finite differences, in our DFT code, 6 runs (181 atoms): 206 to 266 s each on one H100.", "the whole cell's rough r²SCAN force constants, by finite differences, in our DFT code, 2 runs (181 atoms): 18,940 to 23,070 s each on 4 vCPUs (AMD EPYC, Intel Xeon).", "HSE06 saddle search and single point, in our DFT code, 2 runs (181 atoms): 38 to 89 s each on one H100.", "rough r²SCAN relaxations of a search, in our DFT code, 6 runs (181 atoms): 226 to 930 s each on 4 vCPUs (AMD EPYC).", "the whole cell's rough r²SCAN force constants, by finite differences, in our DFT code (181 atoms): 9,075 s on 16 vCPUs (AMD EPYC 9755).", "HSE06 relaxation and single point, in our DFT code (181 atoms): 467 s on 16 vCPUs (AMD EPYC).", "single points in r²SCAN, HSE06, DD-PBE0, HISS, with the search for lower states, in our DFT code, 4 runs (181 atoms): 44 to 93 s each on one H100."]}